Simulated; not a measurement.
{"formula": "Ba2AmZrO6", "space_group": "P4/mmm", "property": "effective masses", "method": {"name": "r²SCAN without spin–orbit coupling or phonons, as the bare bands' conductivity masses, averaged over each edge's carriers at 300 K", "program": "The DFT code and BoltzTraP2 26.3.1", "known_error": "We have no test on magnets or on f bands, whose masses depend strongly on the functional."}, "notes": ["A carrier's mass is the harmonic mean over directions.", "The distance to the next band is the least at one k-point, among the states within 0.1 eV of the edge.", "The masses are averaged over magnetic domains.", "The moments are held in their order, which a real crystal may have lost at 300 K. Another order, even of nearly the same energy, can halve or double a heavy mass.", "Values are capped at 50 mₑ. A heavier mass is only rough, and the interpolation's noise can make it far too light.", "In reality an actinide's 5f bands are much changed by spin–orbit coupling and by correlation, which are left out, so the figures for any edge that is made of them are only a rough guide.", "The remaining notes are on the crystal's structure and ground state.", "Nearly all the compounds of Am from which the hull is built are copies of like elements' compounds, so a missing competing phase is likelier than usual.", "A partly filled 5f shell has several states in r²SCAN, and a calculation can end in one that is up to 0.1 eV per atom above the lowest, with another gap and another ranking of the magnetic orders. In our tests against measurement, r²SCAN bound trivalent americium too weakly, by about 0.8 eV for each Am atom, and tetravalent by 0.4. So it can make americium divalent where it really isn't.", "r²SCAN puts the filled 5f levels of americium too high and the empty ones too low, so the real gap may be much wider than r²SCAN's, as it was by 1.5 to 2 eV in our tests of three dioxides.", "r²SCAN can choose the wrong magnetic order, or give one to a crystal that really has none."], "caution": "Some of these results are doubtful; see the notes after them.", "structure": {"cell": {"a": 6.107, "c": 4.27}, "sites": [["Ba", "2e", 0, 0.5, 0.5], ["Am", "1a", 0, 0, 0], ["Zr", "1c", 0.5, 0.5, 0], ["O", "1b", 0, 0, 0.5], ["O", "1d", 0.5, 0.5, 0.5], ["O", "4j", 0.2575, 0.2575, 0]], "relaxed_in": "r²SCAN", "starting_structure": "a calculated one, made by putting other elements into a structure from the Materials Project or the Crystallography Open Database, with its cell estimated from like compounds, by learned potentials and a fit to DFT's volumes"}, "values": {"electron_mass_mₑ": 2.1, "electron_masses_by_direction_mₑ": {"in the ab plane": 1.4, "along c": "over 50"}, "electron_density_of_states_mass_mₑ": 9.4, "effective_density_of_conduction_states_at_300_K_per_cm3": 7.3e+20, "distance_to_the_next_conduction_band_of_its_spin_eV": 0.02, "hole_mass_mₑ": 1.0, "hole_masses_by_direction_mₑ": {"in the ab plane": 0.7, "along c": "over 50"}, "hole_density_of_states_mass_mₑ": 3.0, "effective_density_of_valence_states_at_300_K_per_cm3": 1.3e+20, "distance_to_the_next_valence_band_of_its_spin_eV": 0.64}, "ground_state": {"method": "r²SCAN", "program": "dft", "energy_above_hull_meV_per_atom": 37, "magnetic_order": "antiferromagnetic"}, "notes_on_the_results": {"notes": ["Electrons: 1.39 mₑ in the ab plane and 61 along c, with a harmonic mean of 2.07. Their density-of-states mass, with all bands and valleys, is 9.44 mₑ. At the edge's own wavevector, the next band of its spin lies 0.24 eV higher. Among the states within 0.1 eV of the edge, that vertical distance falls to about 0.02 eV.", "Holes: 0.70 mₑ in the ab plane and 310 along c, with a harmonic mean of 1.05. Their density-of-states mass, with all bands and valleys, is 3.02 mₑ. At the edge's own wavevector, the next band of its spin lies 0.73 eV lower. Among the states within 0.1 eV of the edge, that vertical distance falls to about 0.64 eV.", "The gap of these bands, 0.77 eV, is well under HSE06's, 2.51, so their edges may be other states than the real ones, or have other shapes.", "The magnetic cell is twice as large as the crystal's primitive cell. That folds the bands, so the next band can be the same one, brought from another wavevector.", "The remaining notes are on the crystal's structure and ground state.", "Another structure of this formula, one built by analogy with a form of Ba₂CeZrO₆, in space group Pn-3, lies 7 meV per atom below the crystal.", "The ground state's moments on americium are the spins alone, without the orbital moments that spin–orbit coupling brings. The real moments on americium, and their order, may be quite different, or they may vanish.", "A distortion to a lower symmetry strains the crystal by up to 1.2% and shifts atoms by up to 0.03 Å, which is averaged out in the structure that is given."]}, "run_times": {"this_property": ["r²SCAN single point with band energies, 6 runs (20 atoms, 108 k-points, spin-polarised): from 42 s (bands at 42 k-points) to 2.9 min (bands at 320 k-points) on 16 vCPUs (Intel Xeon), summing to 11 min.", "BoltzTraP2, band interpolation and Boltzmann transport (20 atoms, 6 bands, 759 irreducible k-points): 20 s on 4 vCPUs (Intel Xeon).", "Together these used 2.9 vCPU-hours."]}}